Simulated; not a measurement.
{"material": "IrSi on BP(001)", "family": "semiconductors under one contact", "design": {"semiconductor": "BP", "face": "(001)", "contact": "IrSi"}, "name": "IrSi on BP(001)", "semiconductor": "BP", "semiconductor_face": "(001)", "contact": "IrSi", "contact_structure": "MnP type", "contact_space_group": "Pnma", "spin": "none, so any magnetic order is left out", "terminating_element": null, "segregated_element": null, "method": "Periodic cells of alternating semiconductor and contact, each with two interfaces and its own orientation of the contact, which takes the strain. The learned potential PET-MAD chose each cell's endings and arrangement. Our DFT code then relaxed all but the semiconductor's middle in r²SCAN (PAW, 480 eV). A barrier joins r²SCAN's Fermi level to the bulk's HSE06 band edges through the electrostatic potential in that middle, with spin–orbit coupling in the valence edge. It and the interface energy are means of the cell's two interfaces. The interface energy is against the bulk semiconductor and the strained contact, whose strain energy is the learned potential's, at the chemical potentials given, which are in the middle of any range that is left free, and against the pure element for any added atoms. That with no reservoir has each cell at the potentials that favour it least, of those that the two crystals allow. A relaxation has settled once its forces are under 0.12 eV/Å and the next step promises under 0.03 eV, or once they are under 0.35 eV/Å and two steps have gained under 0.03 eV.", "check_against_measurements": {"summary": "The calculated electron barriers were compared with 84 published values, for cleanly laid metals and a few silicides on 16 semiconductors, and their difference between two semiconductors under one contact was 0.42 eV off (root mean square), or 0.38 eV without two partly finished cases. Diamond, SiC, GaN and ZnO were then set aside, as their barriers had been 0.6 to 1.2 eV off in separate checks of changing the contact, and on the other eleven it was 0.30 eV off, against 0.58 eV for predicting none, with barriers that were 0.16 eV too low on average, and nearly 0.4 eV on ZnS, ZnTe and CdTe. The difference between two contacts on one III–V crystal was worse than predicting none, and so was that between two nitrides or other such compounds on Si or Ge. On Ge, counting a later comparison, six of the seven contacts that were calculated under 0.35 eV measure 0.49 to 0.60. The ordered alloys, InAs, GaSb, AlSb, AlP, BP, BAs, BeTe, CdSe, the polar faces of CdS, compound contacts on any of these but Si and Ge, hole barriers, interface energies and the effect of changing the face are unchecked.", "properties": {"electron barrier": {"bar": "missed, with an error in a change of 0.42 eV, against a bar of 0.40 and 1.50 for predicting no change, once two partly finished cases are counted", "least_change_taken_as_resolved": "0.45 eV"}}, "failed": {"a barrier's change between two contacts on one III–V crystal": "an error in a change of 0.22 eV, against a bar of 0.40 and 0.17 for predicting no change", "a barrier's change between two nitrides or other such compounds on Si or Ge": "an error in a change of 0.36 eV, against a bar of 0.40 and 0.26 for predicting no change"}}, "notes": ["every interface is clean and at 0 K; the search lets the outer 3 to 4 Å of each crystal mix, which for a reactive metal can take up most or all of the contact, as that may be only 11 Å thick", "the search is short and can miss the lowest arrangement, and the barriers have no image lowering or band bending", "the k-mesh is shifted to leave out the zone's centre, so states at a band's very edge aren't sampled; a negative barrier means that the Fermi level lies in the band, and its size is rough", "VASP supplied the band edges' small steps from the k-mesh to the true extrema, and the spin–orbit shift"], "caution": "Some of these results are doubtful; see the notes after them.", "electron_barrier_eV": 1.28, "hole_barrier_eV": 0.67, "hse06_band_gap_eV": 1.95, "interface_energy_J_per_m2": 1.06, "interface_energy_with_no_reservoir_J_per_m2": 1.75, "values_are": "means over the cells", "cells_without_a_result": 0, "barrier_standard_error_eV": 0.21, "barrier_standard_error_is": "from these cells' scatter", "chemical_potentials_against_the_elements_eV": {"B": -0.48, "P": -0.48, "Ir": -0.73, "Si": -0.73}, "cells": [{"contact_face": "(100)", "contact_strains_percent": [2.3, -1.5], "area_angstrom2": 41.1, "formula": "B36Ir20P40Si16", "electron_barrier_eV": 1.49, "hole_barrier_eV": 0.46, "interface_energy_J_per_m2": 0.98, "rough_electron_barriers_at_the_semiconductors_upper_and_lower_faces_from_the_field_in_its_middle_eV": [1.71, 1.27], "k_mesh": [4, 4, 1], "largest_force_eV_per_angstrom": 0.057, "relaxation_settled": true, "thickest_mixed_layer_angstrom": 0.0, "contact_atoms": 36, "contact_atoms_over_3.6_angstrom_from_the_semiconductors": 22, "structure_from_the_learned_potential": {"lattice_angstrom": [[6.409, 0.0, 0.0], [0.0, 6.409, 0.0], [-0.367, 2.339, 34.753]], "species": ["Ir", "Ir", "Ir", "Ir", "Si", "Si", "Si", "Si", "Ir", "Ir", "Ir", "Ir", "P", "P", "P", "P", "B", "B", "B", "B", "P", "P", "P", "P", "B", "B", "B", "B", "P", "P", "P", "P", "B", "B", "B", "B", "P", "P", "P", "P", "B", "B", "B", "B", "P", "P", "P", "P", "B", "B", "B", "B", "P", "P", "P", "P", "B", "B", "B", "B", "P", "P", "P", "P", "B", "B", "B", "B", "P", "P", "P", "P", "B", "B", "B", "B", "P", "P", "P", "P", "B", "B", "B", "B", "P", "P", "P", "P", "Ir", "Ir", "Ir", "Ir", "Si", "Si", "Si", "Si", "Ir", "Ir", "Ir", "Ir", "Si", "Si", "Si", "Si", "Ir", "Ir", "Ir", "Ir", "Si", "Si", "Si", "Si"], "cartesian_positions_angstrom": [[5.431, 4.809, -14.647], [5.431, 1.605, -14.647], [1.679, 0.002, -14.48], [1.679, 3.207, -14.48], [3.224, 4.808, -13.636], [3.225, 1.604, -13.636], [6.341, 6.408, -12.842], [6.341, 3.203, -12.842], [4.85, 4.805, -11.882], [4.85, 1.6, -11.882], [1.599, 4.807, -11.882], [1.599, 1.602, -11.882], [1.619, 3.205, -10.236], [1.618, 6.41, -10.236], [4.797, 3.205, -10.189], [4.797, 6.409, -10.189], [0.014, 3.206, -9.087], [0.014, 6.411, -9.086], [3.196, 6.41, -9.072], [3.197, 3.206, -9.071], [0.01, 1.604, -7.947], [0.01, 4.808, -7.947], [3.201, 4.808, -7.938], [3.201, 1.603, -7.939], [4.812, 1.604, -6.81], [4.813, 4.808, -6.809], [1.603, 1.604, -6.798], [1.602, 4.808, -6.798], [1.604, 0.001, -5.667], [1.603, 3.206, -5.667], [4.809, 0.002, -5.674], [4.81, 3.206, -5.674], [3.208, 3.205, -4.535], [3.208, 0.0, -4.534], [6.41, 3.205, -4.534], [6.41, 0.0, -4.534], [3.205, 4.807, -3.399], [3.205, 1.602, -3.399], [6.409, 4.807, -3.399], [6.409, 1.602, -3.399], [4.807, 1.602, -2.266], [4.807, 4.807, -2.266], [1.602, 1.602, -2.266], [1.602, 4.807, -2.266], [4.807, 3.205, -1.133], [4.807, 0.0, -1.133], [1.602, 3.205, -1.133], [1.602, 0.0, -1.133], [0.0, 0.0, 0.0], [0.0, 3.205, 0.0], [3.205, 0.0, 0.0], [3.205, 3.205, 0.0], [0.0, 1.602, 1.133], [0.0, 4.807, 1.133], [3.205, 1.602, 1.133], [3.205, 4.807, 1.133], [1.602, 4.807, 2.266], [1.602, 1.602, 2.266], [4.807, 4.807, 2.266], [4.807, 1.602, 2.266], [1.602, 0.0, 3.399], [1.602, 3.205, 3.399], [4.807, 0.0, 3.399], [4.807, 3.205, 3.399], [3.205, 3.207, 4.542], [3.205, 0.001, 4.543], [-0.0, 3.204, 4.527], [-0.0, -0.0, 4.527], [3.205, 4.809, 5.685], [3.205, 1.604, 5.684], [-0.001, 4.805, 5.657], [-0.002, 1.601, 5.658], [1.583, 4.791, 6.804], [4.824, 4.824, 6.807], [4.824, 1.619, 6.806], [1.584, 1.586, 6.804], [1.573, 6.387, 7.943], [4.831, 3.226, 7.946], [1.573, 3.182, 7.943], [4.832, 0.022, 7.947], [3.197, 3.187, 9.013], [3.197, 6.391, 9.012], [6.41, 0.024, 9.148], [6.41, 3.228, 9.147], [3.217, 4.781, 10.121], [3.217, 1.576, 10.121], [0.003, 1.633, 10.325], [0.003, 4.837, 10.325], [4.645, 1.197, 11.848], [4.645, 4.401, 11.848], [1.798, 5.194, 11.879], [1.798, 1.99, 11.879], [0.34, 3.686, 12.843], [0.34, 0.481, 12.843], [3.581, 2.406, 13.602], [3.581, 5.61, 13.602], [5.073, 3.962, 14.606], [5.073, 0.757, 14.606], [1.324, 2.315, 14.673], [1.324, 5.52, 14.674], [2.804, 0.723, 15.646], [2.804, 3.928, 15.646], [6.004, 5.554, 16.38], [6.004, 2.349, 16.38], [4.514, 0.743, 17.357], [4.514, 3.948, 17.357], [1.859, 5.542, 17.46], [1.859, 2.337, 17.46], [0.389, 0.735, 18.418], [0.389, 3.94, 18.418], [3.6, 5.546, 19.118], [3.6, 2.341, 19.118]]}, "structure_relaxed_in_r2scan": {"lattice_angstrom": [[6.409, 0.0, 0.0], [0.0, 6.409, 0.0], [-0.349, 2.392, 34.779]], "species": ["Ir", "Ir", "Ir", "Ir", "Si", "Si", "Si", "Si", "Ir", "Ir", "Ir", "Ir", "P", "P", "P", "P", "B", "B", "B", "B", "P", "P", "P", "P", "B", "B", "B", "B", "P", "P", "P", "P", "B", "B", "B", "B", "P", "P", "P", "P", "B", "B", "B", "B", "P", "P", "P", "P", "B", "B", "B", "B", "P", "P", "P", "P", "B", "B", "B", "B", "P", "P", "P", "P", "B", "B", "B", "B", "P", "P", "P", "P", "B", "B", "B", "B", "P", "P", "P", "P", "B", "B", "B", "B", "P", "P", "P", "P", "Ir", "Ir", "Ir", "Ir", "Si", "Si", "Si", "Si", "Ir", "Ir", "Ir", "Ir", "Si", "Si", "Si", "Si", "Ir", "Ir", "Ir", "Ir", "Si", "Si", "Si", "Si"], "cartesian_positions_angstrom": [[5.452, 4.81, -14.655], [5.452, 1.606, -14.655], [1.716, 0.001, -14.481], [1.716, 3.205, -14.481], [3.242, 4.808, -13.649], [3.242, 1.604, -13.649], [6.365, 6.411, -12.891], [6.364, 3.206, -12.891], [4.879, 4.808, -11.898], [4.879, 1.603, -11.898], [1.62, 4.808, -11.892], [1.62, 1.604, -11.892], [1.617, 3.206, -10.239], [1.617, 6.41, -10.239], [4.788, 3.206, -10.184], [4.788, 6.41, -10.184], [0.007, 3.205, -9.1], [0.007, 6.41, -9.099], [3.191, 6.41, -9.074], [3.191, 3.205, -9.074], [0.005, 1.603, -7.954], [0.005, 4.808, -7.954], [3.197, 4.808, -7.939], [3.197, 1.603, -7.938], [4.81, 1.603, -6.814], [4.81, 4.807, -6.815], [1.598, 1.603, -6.804], [1.598, 4.808, -6.806], [1.6, -0.0, -5.67], [1.6, 3.206, -5.671], [4.808, 0.0, -5.677], [4.808, 3.205, -5.676], [3.205, 3.205, -4.538], [3.205, 0.0, -4.538], [6.408, 3.205, -4.536], [6.408, 0.0, -4.536], [3.205, 4.807, -3.399], [3.205, 1.602, -3.399], [6.409, 4.807, -3.399], [6.409, 1.602, -3.399], [4.807, 1.602, -2.266], [4.807, 4.807, -2.266], [1.602, 1.602, -2.266], [1.602, 4.807, -2.266], [4.807, 3.205, -1.133], [4.807, 0.0, -1.133], [1.602, 3.205, -1.133], [1.602, 0.0, -1.133], [0.0, 0.0, 0.0], [0.0, 3.205, 0.0], [3.205, 0.0, 0.0], [3.205, 3.205, 0.0], [0.0, 1.602, 1.133], [0.0, 4.807, 1.133], [3.205, 1.602, 1.133], [3.205, 4.807, 1.133], [1.602, 4.807, 2.266], [1.602, 1.602, 2.266], [4.807, 4.807, 2.266], [4.807, 1.602, 2.266], [1.602, 0.0, 3.399], [1.602, 3.205, 3.399], [4.807, 0.0, 3.399], [4.807, 3.205, 3.399], [3.203, 3.202, 4.544], [3.203, -0.003, 4.544], [-0.001, 3.199, 4.529], [-0.001, -0.005, 4.529], [3.2, 4.802, 5.688], [3.201, 1.598, 5.688], [-0.004, 4.799, 5.662], [-0.004, 1.594, 5.662], [1.578, 4.778, 6.811], [4.821, 4.814, 6.81], [4.82, 1.61, 6.81], [1.579, 1.574, 6.811], [1.566, 6.369, 7.95], [4.829, 3.218, 7.949], [1.566, 3.165, 7.951], [4.829, 0.014, 7.949], [3.196, 3.163, 9.023], [3.196, 6.367, 9.022], [6.398, 0.012, 9.159], [6.398, 3.216, 9.16], [3.209, 4.753, 10.122], [3.208, 1.548, 10.123], [-0.011, 1.619, 10.33], [-0.011, 4.824, 10.33], [4.604, 1.166, 11.895], [4.604, 4.37, 11.895], [1.785, 5.183, 11.907], [1.785, 1.979, 11.907], [0.324, 3.659, 12.798], [0.324, 0.455, 12.798], [3.621, 2.52, 13.52], [3.621, 5.725, 13.52], [5.137, 4.018, 14.646], [5.137, 0.813, 14.646], [1.382, 2.373, 14.689], [1.382, 5.578, 14.689], [2.863, 0.779, 15.605], [2.863, 3.983, 15.605], [6.037, 5.614, 16.364], [6.037, 2.409, 16.364], [4.519, 0.803, 17.382], [4.519, 4.008, 17.382], [1.864, 5.593, 17.478], [1.864, 2.388, 17.478], [0.39, 0.788, 18.392], [0.39, 3.992, 18.392], [3.615, 5.6, 19.122], [3.615, 2.396, 19.122]]}}, {"contact_face": "(110)", "contact_strains_percent": [2.3, -0.3], "area_angstrom2": 41.1, "formula": "B37Ir16P40Si17", "electron_barrier_eV": 1.07, "hole_barrier_eV": 0.88, "interface_energy_J_per_m2": 1.15, "rough_electron_barriers_at_the_semiconductors_upper_and_lower_faces_from_the_field_in_its_middle_eV": [0.96, 1.17], "k_mesh": [4, 4, 1], "largest_force_eV_per_angstrom": 0.08, "relaxation_settled": true, "thickest_mixed_layer_angstrom": 0.0, "contact_atoms": 33, "contact_atoms_over_3.6_angstrom_from_the_semiconductors": 19, "structure_from_the_learned_potential": {"lattice_angstrom": [[6.409, 0.0, 0.0], [0.0, 6.409, 0.0], [-0.96, -1.7, 34.141]], "species": ["Ir", "Si", "Si", "Ir", "Ir", "Si", "Si", "Ir", "Ir", "Si", "B", "P", "P", "P", "P", "B", "B", "B", "B", "P", "P", "P", "P", "B", "B", "B", "B", "P", "P", "P", "P", "B", "B", "B", "B", "P", "P", "P", "P", "B", "B", "B", "B", "P", "P", "P", "P", "B", "B", "B", "B", "P", "P", "P", "P", "B", "B", "B", "B", "P", "P", "P", "P", "B", "B", "B", "B", "P", "P", "P", "P", "B", "B", "B", "B", "P", "P", "P", "P", "B", "B", "B", "B", "P", "P", "P", "P", "Si", "Si", "Ir", "Ir", "Si", "Si", "Ir", "Ir", "Si", "Si", "Ir", "Ir", "Si", "Si", "Ir", "Ir", "Si", "Si", "Ir", "Ir", "Si", "Si", "Ir"], "cartesian_positions_angstrom": [[1.555, 6.144, -14.704], [2.496, 3.868, -14.17], [3.241, 1.256, -13.862], [0.964, 2.174, -13.408], [4.218, 5.436, -13.311], [0.028, 6.37, -12.842], [5.8, 3.739, -12.54], [1.542, 4.704, -11.997], [4.678, 1.509, -11.939], [2.258, 1.66, -11.51], [4.404, 4.842, -11.272], [4.745, 3.19, -10.281], [1.649, 6.304, -10.278], [4.765, 6.39, -10.203], [1.644, 3.296, -10.158], [0.013, 6.402, -9.131], [6.391, 3.2, -9.12], [3.197, 6.39, -9.042], [3.206, 3.235, -9.012], [6.401, 1.596, -7.979], [0.004, 4.806, -7.964], [3.184, 1.6, -7.933], [3.237, 4.816, -7.894], [4.806, 1.596, -6.816], [1.583, 1.606, -6.809], [1.604, 4.804, -6.805], [4.833, 4.815, -6.786], [1.594, 0.001, -5.673], [1.594, 3.203, -5.671], [4.817, 0.006, -5.664], [4.816, 3.2, -5.673], [3.205, 3.204, -4.54], [3.204, 0.001, -4.538], [6.41, 3.203, -4.531], [6.411, 0.003, -4.529], [3.205, 4.807, -3.399], [3.205, 1.602, -3.399], [6.409, 4.807, -3.399], [6.409, 1.602, -3.399], [4.807, 1.602, -2.266], [4.807, 4.807, -2.266], [1.602, 1.602, -2.266], [1.602, 4.807, -2.266], [4.807, 3.205, -1.133], [4.807, 0.0, -1.133], [1.602, 3.205, -1.133], [1.602, 0.0, -1.133], [0.0, 0.0, 0.0], [0.0, 3.205, 0.0], [3.205, 0.0, 0.0], [3.205, 3.205, 0.0], [0.0, 1.602, 1.133], [0.0, 4.807, 1.133], [3.205, 1.602, 1.133], [3.205, 4.807, 1.133], [1.602, 4.807, 2.266], [1.602, 1.602, 2.266], [4.807, 4.807, 2.266], [4.807, 1.602, 2.266], [1.602, 0.0, 3.399], [1.602, 3.205, 3.399], [4.807, 0.0, 3.399], [4.807, 3.205, 3.399], [3.189, 3.204, 4.532], [3.192, 0.003, 4.536], [0.013, 3.207, 4.538], [0.015, -0.001, 4.535], [3.182, 4.804, 5.662], [3.177, 1.606, 5.675], [0.024, 4.81, 5.677], [0.019, 1.6, 5.667], [4.798, 4.806, 6.738], [4.807, 1.603, 6.741], [1.617, 4.805, 6.871], [1.59, 1.602, 6.875], [4.779, 6.408, 7.837], [4.825, 3.207, 7.841], [1.595, 6.405, 8.049], [1.616, 3.206, 8.052], [6.29, 6.379, 9.042], [3.322, 3.193, 9.067], [6.339, 3.231, 9.106], [3.28, 0.025, 9.121], [6.032, 1.577, 10.105], [3.585, 4.794, 10.147], [5.9, 4.828, 10.251], [3.707, 1.632, 10.264], [1.068, 0.924, 11.796], [2.381, 4.227, 12.086], [3.152, 1.942, 12.479], [0.128, 5.144, 12.482], [5.531, 2.893, 13.064], [4.681, 0.223, 13.279], [3.853, 4.358, 13.964], [0.565, 1.16, 14.026], [1.57, 5.294, 14.428], [2.295, 2.719, 14.803], [3.228, 0.42, 15.242], [0.058, 3.642, 15.262], [5.443, 1.276, 15.817], [4.726, 5.141, 16.161], [3.791, 2.807, 16.692], [0.582, 6.034, 16.691], [1.519, 3.71, 17.181], [2.284, 1.142, 17.554], [3.238, 5.217, 18.087], [0.023, 2.029, 18.076], [5.477, 6.133, 18.538], [4.747, 3.559, 18.923], [3.778, 1.247, 19.49]]}, "structure_relaxed_in_r2scan": {"lattice_angstrom": [[6.409, 0.0, 0.0], [0.0, 6.409, 0.0], [-0.977, -1.766, 34.206]], "species": ["Ir", "Si", "Si", "Ir", "Ir", "Si", "Si", "Ir", "Ir", "Si", "B", "P", "P", "P", "P", "B", "B", "B", "B", "P", "P", "P", "P", "B", "B", "B", "B", "P", "P", "P", "P", "B", "B", "B", "B", "P", "P", "P", "P", "B", "B", "B", "B", "P", "P", "P", "P", "B", "B", "B", "B", "P", "P", "P", "P", "B", "B", "B", "B", "P", "P", "P", "P", "B", "B", "B", "B", "P", "P", "P", "P", "B", "B", "B", "B", "P", "P", "P", "P", "B", "B", "B", "B", "P", "P", "P", "P", "Si", "Si", "Ir", "Ir", "Si", "Si", "Ir", "Ir", "Si", "Si", "Ir", "Ir", "Si", "Si", "Ir", "Ir", "Si", "Si", "Ir", "Ir", "Si", "Si", "Ir"], "cartesian_positions_angstrom": [[1.549, 6.111, -14.725], [2.496, 3.821, -14.185], [3.216, 1.233, -13.872], [0.961, 2.128, -13.394], [4.213, 5.389, -13.326], [0.014, 6.314, -12.876], [5.806, 3.72, -12.519], [1.568, 4.678, -11.992], [4.695, 1.503, -11.978], [2.27, 1.672, -11.504], [4.284, 4.848, -11.274], [4.748, 3.198, -10.309], [1.644, 6.309, -10.291], [4.744, 6.387, -10.221], [1.654, 3.292, -10.148], [0.003, 6.404, -9.155], [6.379, 3.203, -9.134], [3.187, 6.399, -9.049], [3.213, 3.237, -9.016], [6.394, 1.594, -7.991], [0.0, 4.808, -7.978], [3.183, 1.601, -7.931], [3.244, 4.821, -7.903], [4.806, 1.595, -6.819], [1.578, 1.608, -6.816], [1.602, 4.804, -6.818], [4.834, 4.818, -6.79], [1.594, 0.0, -5.68], [1.593, 3.205, -5.677], [4.818, 0.006, -5.665], [4.816, 3.201, -5.677], [3.204, 3.204, -4.542], [3.204, 0.001, -4.54], [6.409, 3.203, -4.533], [6.412, 0.003, -4.53], [3.205, 4.807, -3.399], [3.205, 1.602, -3.399], [6.409, 4.807, -3.399], [6.409, 1.602, -3.399], [4.807, 1.602, -2.266], [4.807, 4.807, -2.266], [1.602, 1.602, -2.266], [1.602, 4.807, -2.266], [4.807, 3.205, -1.133], [4.807, 0.0, -1.133], [1.602, 3.205, -1.133], [1.602, 0.0, -1.133], [0.0, 0.0, 0.0], [0.0, 3.205, 0.0], [3.205, 0.0, 0.0], [3.205, 3.205, 0.0], [0.0, 1.602, 1.133], [0.0, 4.807, 1.133], [3.205, 1.602, 1.133], [3.205, 4.807, 1.133], [1.602, 4.807, 2.266], [1.602, 1.602, 2.266], [4.807, 4.807, 2.266], [4.807, 1.602, 2.266], [1.602, 0.0, 3.399], [1.602, 3.205, 3.399], [4.807, 0.0, 3.399], [4.807, 3.205, 3.399], [3.189, 3.206, 4.533], [3.191, 0.004, 4.538], [0.016, 3.209, 4.539], [0.018, 0.004, 4.536], [3.188, 4.807, 5.666], [3.182, 1.611, 5.678], [0.03, 4.816, 5.678], [0.023, 1.605, 5.671], [4.808, 4.815, 6.741], [4.812, 1.614, 6.745], [1.623, 4.811, 6.875], [1.594, 1.61, 6.879], [4.787, 6.418, 7.841], [4.834, 3.219, 7.85], [1.603, 6.414, 8.047], [1.62, 3.215, 8.052], [6.298, 6.39, 9.045], [3.328, 3.201, 9.063], [6.344, 3.251, 9.117], [3.293, 0.04, 9.122], [6.042, 1.59, 10.105], [3.583, 4.803, 10.141], [5.897, 4.846, 10.269], [3.727, 1.646, 10.26], [1.073, 0.927, 11.85], [2.362, 4.226, 12.097], [3.161, 1.955, 12.441], [0.117, 5.158, 12.497], [5.523, 2.873, 13.091], [4.677, 0.237, 13.315], [3.83, 4.348, 13.951], [0.569, 1.144, 14.071], [1.559, 5.26, 14.462], [2.308, 2.703, 14.852], [3.222, 0.382, 15.258], [0.029, 3.621, 15.284], [5.444, 1.235, 15.872], [4.682, 5.105, 16.211], [3.77, 2.722, 16.758], [0.57, 5.978, 16.739], [1.473, 3.613, 17.222], [2.278, 1.056, 17.612], [3.204, 5.121, 18.14], [-0.003, 1.933, 18.154], [5.455, 6.03, 18.588], [4.72, 3.474, 18.977], [3.758, 1.136, 19.561]]}}], "notes_on_the_results": {"notes": ["in cells 1 and 2 the two interfaces together are rich in the semiconductor's anions, as the search could choose among a face's endings and add atoms; a real contact with fewer to draw on could have another barrier", "at hole barriers under 0.37 eV the Fermi level is inside r²SCAN's own valence band, whose holes may hold the barrier up", "the search could add or remove atoms at the chemical potentials given, as if from a reservoir, and the interface energy includes what that gained; had the two crystals been their only source, with pure elements left over, the same cells would give 1.75 J/m², or less if those elements reacted in turn", "the learned potential has this contact's own cell up to 5% from r²SCAN's, so its choice of cells, and the strain energy that the interface energy rests on, are less sure"]}, "run_times": ["structure search with the learned potential PET-MAD, 2 runs (110 to 112 atoms): 681 to 729 s each on 16 vCPUs (AMD EPYC).", "r²SCAN relaxation in our DFT code, 2 runs (110 to 112 atoms): 55 to 57 s each on 16 vCPUs (AMD EPYC).", "r²SCAN single point in our DFT code (112 atoms): 168 s on 16 vCPUs (AMD EPYC).", "r²SCAN single point in our DFT code (110 atoms): 41 s on 16 vCPUs (AMD EPYC)."]}